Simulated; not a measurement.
{"title": "Diffusion of V through HfB₂, by Hf vacancies", "series": ["Guests in HfB₂, on the Hf site", "V in conducting borides, oxides and phosphides, on a metal's site"], "method": "Plane-wave PAW DFT in our DFT code, in a neutral periodic cell of the ideal crystal, of fixed size, at 0 K, with no zero-point energy or spin–orbit coupling. The learned potential PET-OMat-S 1.0 proposed starting structures, and gives none of the values. r²SCAN relaxed them with quicker settings: a 2×2×2 k-mesh, a smearing of 0.2 eV, coarser grids, larger cores for a host's late metals, and plane waves that fade out around 390 eV. r²SCAN's energies are single points at those structures, on a 5×5×5 mesh (interpolated from a coarser one) with that cutoff at 390 eV and a search for lower electronic and magnetic states, and are extrapolated from a smearing of 0.1 eV to none. PBEsol, RPBE and optB86b-vdW gave single points on the coarse mesh, with spin only where r²SCAN has moments and with those structures stretched to each one's own lattice, and take r²SCAN's correction for the mesh.", "search": "The potential found 7 forms and tried 35 paths between them. r²SCAN then made 8 relaxations, screened the saddles that could matter by single points, and made 3 climbing-image elastic bands, from bent starts. No saddle's vibrations were calculated. The search allows one vacancy, within 5.7 Å of the guest, and at most one host atom on a wrong site, so it leaves out clusters of vacancies. This is diffusion through the perfect lattice, while in a real film grain boundaries are often much faster.", "definitions": "The migration barrier is the highest saddle of the lowest path found on which the guest can travel without end, over the defect's lowest form. The pair has to travel as a whole, so the vacancy must also get round the guest, or leave it and come back. A binding energy is positive where the two attract. The activation energies are the highest saddle over the lone guest on its site, with and without the cost of making the vacancy, and hold at low temperature while few guests are paired. But where a vacancy costs less than the binding energy, most guests on these sites are paired in equilibrium, so the one with equilibrium vacancies counts from the pair, and equals the migration barrier. Clusters aren't allowed for. A guest that prefers another sort of site has to pay that difference too. A removed host atom goes to a reservoir at either of two limits. Each is where the host meets that pure element (hexagonal close-packed Hf; α-rhombohedral B) or, if that comes first, where the other element's vacancies cost nothing. Each method has its own limits, which are named as in r²SCAN. These are outer bounds, which ignore antisites, the host's other compounds and any that the guest would form. A relaxation volume is by how much the defect would swell the crystal at a fixed shape (which the bulk modulus also assumes), and directions are on the conventional cell's three axes.", "known_errors": "Against measurements, the main method's activation energies with equilibrium vacancies, taken at a pure element's chemical potential or midway between the two and not at these records' narrower limits, were 51% off on average (2.25 eV, and at worst 101% too high, for Mo in MoSi₂) for 10 cases in TiC, ZrC, NbC, NiAl, MoSi₂, TiSi₂, CoSi₂ and TiN, and 9 were too high. That misses our mark for the values. The other functionals erred alike. The cell's size and the search's limits explain a part. The rest, which wasn't tested, is probably that real samples are off stoichiometry, and diffuse by clusters of defects or along boundaries. So diffusion in a real film may be many decades faster. The barrier wasn't checked apart from the other terms. In tests, a final mesh 1.6 times as dense moved 9 barriers by 0.01 eV on average (0.4% of their size, and 0.03 eV at most), and 21 vacancies' formation energies by 0.03 eV on average (1.4% of their size, and 0.13 eV at most). Cells of twice the size moved 14 barriers by 0.09 eV on average (3.0% of their size, and 0.39 eV at most), and 12 vacancies' formation energies by 0.07 eV on average (2.3% of their size, and 0.29 eV at most). VASP in our DFT code's place moved 7 barriers by 0.01 eV on average (0.3% of their size, and 0.02 eV at most), and 4 vacancies' formation energies by 0.01 eV on average (0.3% of their size, and 0.02 eV at most). The search can miss a lower path or form. Of 53 routes that a test searched again, twice as hard and with other potentials, 4 ended with a saddle or a resting form over 0.1 eV lower, and 2 with one that much higher, by up to 23% of the barrier. Binding energies are less sure in proportion. The denser mesh moved 7 of them by 0.03 eV on average (9% of their size, and 0.06 eV at most), and the larger cells moved 10 by 0.04 eV (10%, and 0.14 eV at most).", "host": {"name": "HfB₂", "structure": "AlB₂ type", "space_group": "P6/mmm (191)", "r²SCAN lattice constants, Å": [3.137, 3.137, 3.479], "r²SCAN bulk modulus, GPa": 258, "supercell": "192 sites, at least 12.55 Å from their images", "formation energy, eV per atom": {"r²SCAN": -1.07, "PBEsol": -1.08, "RPBE": -0.98, "optB86b-vdW": -1.04}, "r²SCAN mean Bader charges, e": {"Hf": 1.7, "B": -0.85}, "r²SCAN chemical potentials, in eV from the pure elements'": {"Hf-rich": {"Hf": 0.0, "B": -1.6}, "B-rich": {"Hf": -3.21, "B": 0.0}}}, "values": {"migration barrier, eV": {"r²SCAN": 5.99, "PBEsol": 6.19, "RPBE": 5.78, "optB86b-vdW": 5.95}, "vacancy's formation energy, eV": {"against pure Hf": {"r²SCAN": 4.62, "PBEsol": 5.1, "RPBE": 4.33, "optB86b-vdW": 4.76}, "Hf-rich": {"r²SCAN": 4.62, "PBEsol": 5.1, "RPBE": 4.33, "optB86b-vdW": 4.76}, "B-rich": {"r²SCAN": 1.41, "PBEsol": 1.86, "RPBE": 1.39, "optB86b-vdW": 1.63}}, "activation energy with equilibrium vacancies, eV": {"Hf-rich": {"r²SCAN": 10.36, "PBEsol": 10.97, "RPBE": 9.8, "optB86b-vdW": 10.39}, "B-rich": {"r²SCAN": 7.15, "PBEsol": 7.73, "RPBE": 6.86, "optB86b-vdW": 7.26}}, "binding energy of the lowest pair, eV": {"r²SCAN": 0.26, "PBEsol": 0.33, "RPBE": 0.31, "optB86b-vdW": 0.32}, "activation energy at a fixed concentration of vacancies, eV": {"r²SCAN": 5.74, "PBEsol": 5.87, "RPBE": 5.47, "optB86b-vdW": 5.63}, "r²SCAN binding energy of a pair 5.43 Å apart, partly with the quicker settings, eV": 0.04, "the path's highest hop that moves the guest": {"in which": "the guest moves 3.08 Å", "its top over the lowest pair, eV": {"r²SCAN": 5.08, "PBEsol": 5.61, "RPBE": 5.1, "optB86b-vdW": 5.36}}, "directions": "That barrier is for travel within the (0 0 1) plane or any equivalent. A vacancy that goes further than 5.7 Å from the guest wasn't tried, and might open more directions at that barrier.", "migration barrier in all three dimensions (an upper bound), eV": {"r²SCAN": 8.95, "PBEsol": 9.04, "RPBE": 8.45, "optB86b-vdW": 8.82}, "agreement": "r²SCAN, PBEsol, RPBE and optB86b-vdW put the migration barrier from 5.78 to 6.19 eV, a spread of 7% of r²SCAN's value."}, "rates": {"about": "Each is log₁₀ of a rate in s⁻¹, as ν exp(−E/kT) with that functional's energy. ν is 4.1 THz, the frequency in a sine-shaped well of the limiting hop's r²SCAN height, length and mass. That leaves out the entropy and the number of equivalent hops, which can add two or more decades, and an error of 0.1 eV is 0.75 decades at 400 °C.", "one pair's passages over the highest saddle": {"100 °C": {"r²SCAN": -68.3, "PBEsol": -71.0, "RPBE": -65.4, "optB86b-vdW": -67.7}, "400 °C": {"r²SCAN": -32.3, "PBEsol": -33.7, "RPBE": -30.6, "optB86b-vdW": -31.9}, "800 °C": {"r²SCAN": -15.5, "PBEsol": -16.5, "RPBE": -14.5, "optB86b-vdW": -15.3}}}, "the lowest form, in r²SCAN": {"form": "The guest is on a site of Hf, 0.03 Å from its centre. Empty site: Hf (3.5 Å from the guest).", "guest's nearest atoms' distances, Å": {"B": [2.46, 2.46, 2.46, 2.46, 2.46, 2.46, 2.49, 2.49, 2.49, 2.49, 2.49, 2.49], "Hf": [3.11, 3.11, 3.11, 3.11, 3.12, 3.12]}, "guest's Bader charge, e": 1.25, "guest's Bader volume, Å³": 9.6, "guest's moment, μB": 0.0, "relaxation volume, Å³": -8.8, "atoms around the guest (x y z from it, Å)": "B 0.00 1.79 1.69; B -1.55 0.89 1.69; B 0.00 -1.79 1.69; B 1.55 -0.90 1.69; B 1.55 0.89 1.69; B -1.55 -0.90 1.69; B 1.52 0.88 -1.76; B 0.00 1.76 -1.76; B -1.52 -0.88 -1.76; B -1.52 0.88 -1.76; B 1.52 -0.88 -1.76; B 0.00 -1.76 -1.76; Hf 1.56 2.70 -0.03; Hf -3.11 0.00 -0.03; Hf 3.11 0.00 -0.03; Hf -1.56 -2.70 -0.03; Hf -1.56 2.70 -0.03; Hf 1.56 -2.70 -0.03; Hf 0.00 0.00 3.45"}, "the highest saddle, in r²SCAN": {"on a hop in which": "an atom of Hf moves 3.04 Å", "that atom's nearest atoms' distances, Å": {"B": [2.15, 2.15, 2.34, 2.34, 2.65, 2.65, 2.66, 2.66], "V": [2.56]}, "guest's nearest atoms' distances, Å": {"B": [2.33, 2.33, 2.39, 2.39, 2.39, 2.4, 2.57, 2.57, 2.58, 2.58, 2.94, 2.94], "Hf": [2.56, 2.91, 2.92]}, "guest's Bader charge, e": 1.03, "guest's Bader volume, Å³": 9.8, "guest's moment, μB": 0.0, "relaxation volume, Å³": -1.5, "atoms around the guest (x y z from it, Å)": "B -0.01 1.55 -1.74; B -0.01 1.55 1.74; B 1.52 0.63 1.73; B 1.52 0.63 -1.73; B -1.53 0.63 1.73; B -1.53 0.63 -1.73; Hf 0.00 -2.56 0.00; B 1.50 -1.20 1.72; B 1.50 -1.20 -1.72; B -1.51 -1.20 1.72; B -1.51 -1.20 -1.72; Hf 1.56 2.46 0.00; Hf -1.57 2.46 0.00; B -0.01 -2.07 -2.09; B -0.01 -2.07 2.09; Hf 3.06 -0.31 0.00; Hf -3.07 -0.31 0.00"}, "path": {"about": "Energies here are r²SCAN's with the quicker settings, over form A, which is the lowest with the final ones. These hops can be repeated without end, and each round advances the guest by 1.57 Å along [0 1 0] on average.", "forms": {"A": {"energy, eV": 0.0, "form": "The guest is on a site of Hf, 0.03 Å from its centre. Empty site: Hf (3.5 Å from the guest)."}, "B": {"energy, eV": 0.05, "form": "The guest is on a site of Hf, 0.03 Å from its centre. Empty site: Hf (3.1 Å from the guest)."}}, "hops": [{"from": "B", "to": "B", "in which": "an atom of Hf moves 3.04 Å", "top, eV": 5.92}, {"from": "B", "to": "B", "in which": "the guest moves 3.08 Å", "top, eV": 4.95}]}, "run_times": ["r²SCAN relaxation of the perfect supercell, in our DFT code (192 atoms): 156 s on 16 vCPUs (AMD EPYC).", "r²SCAN single points at the full cutoff, on the fine mesh with a search for lower electronic states, and on the coarse mesh, in our DFT code, 2 runs (191 to 192 atoms): 618 to 820 s each on 32 vCPUs (AMD EPYC, Intel Xeon).", "single points in PBEsol, RPBE, optB86b-vdW, in our DFT code, 2 runs (191 to 192 atoms): 311 to 330 s each on 8 vCPUs (AMD EPYC).", "relaxations of a reference crystal or molecule in each functional, in our DFT code, 8 runs (1 to 36 atoms): 5 to 49 s each on 8 vCPUs (AMD EPYC).", "a search for forms and paths with the learned potential PET-OMat-S 1.0, which only proposes structures (191 atoms): 1,700 s on 8 vCPUs (AMD EPYC).", "a stretch of the search for the lowest path, which is many r²SCAN relaxations and elastic bands, in our DFT code (191 atoms): 488 s on one H100.", "r²SCAN single points at the full cutoff, on the fine mesh with a search for lower electronic states, and on the coarse mesh, in our DFT code, 6 runs (191 to 192 atoms): 39 to 105 s each on one H100.", "single points in PBEsol, RPBE, optB86b-vdW, in our DFT code, 2 runs (191 to 192 atoms): 40 to 78 s each on one H100.", "a search for single sites' forms with the learned potential PET-OMat-S 1.0, which only proposes structures, 2 runs (191 to 192 atoms): 95 to 1,089 s each on 4 vCPUs (AMD EPYC, Intel Xeon).", "r²SCAN relaxations of one site, in our DFT code, 2 runs (191 to 192 atoms): 166 to 799 s each on 8 vCPUs (AMD EPYC, AMD EPYC 9755)."]}